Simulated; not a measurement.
{"formula": "CsHgInBr4", "space_group": "C2/m", "property": "relaxed structure and formation energy", "method": {"name": "r²SCAN+rVV10", "program": "our DFT code"}, "notes": ["The values with spin–orbit coupling rest on a further run, with no atom moved. All the others leave it out. In our tests on six compounds, our DFT code and VASP differed by 0.01 eV per atom on average in the coupling's effect on the formation energy.", "The hull is built from a list of measured and predicted phases of these elements, in the same method. Most of those were relaxed by a learned potential and then loosely by DFT, which in a few left the potential's cell as it was.", "A label such as Br1 counts that element's sites, in the structure's order.", "The formation energy is relative to bcc Cs, solid Hg, fcc In and solid Br₂.", "Our list of phases has no other structure of this formula, so none was compared.", "The gap of a halide in r²SCAN+rVV10 is typically 25 to 35% too narrow, by our tests."], "caution": "Some of these results are doubtful; see the notes after them.", "structure": {"cell": {"a": 15.999, "b": 7.67, "c": 8.998, "beta": 104.41}, "sites": [["Cs", "4i", 0.2008, 0, 0.2116], ["Hg", "4i", 0.5254, 0, 0.8238], ["In", "4i", 0.1411, 0, 0.6682], ["Br", "4i", 0.0389, 0, 0.8397], ["Br", "4i", 0.2895, 0, 0.8575], ["Br", "8j", 0.1255, 0.2661, 0.5016]], "relaxed_in": "r²SCAN+rVV10", "before_relaxation": {"source": "a calculated one from the Alexandria database", "space_group": "C2/m", "cell": {"a": 17.855, "b": 8.032, "c": 9.425, "beta": 106.71}, "sites": [["Cs", "4i", 0.1825, 0, 0.2339], ["Hg", "4i", 0.4976, 0, 0.8081], ["In", "4i", 0.1502, 0, 0.7124], ["Br", "4i", 0.0468, 0, 0.8504], ["Br", "4i", 0.2834, 0, 0.9092], ["Br", "8j", 0.1388, 0.2553, 0.5477]]}}, "values": {"formation_energy_eV_per_atom": -1.126, "energy_above_hull_meV_per_atom": 91, "cohesive_energy_eV_per_atom": 2.57, "band_gap_eV": 2.1, "gap_is_direct": false, "least_direct_gap_eV": 2.35, "density_g_per_cm3": 4.77, "volume_Å3_per_atom": 38.2, "magnetic_order": "none", "formation_energy_with_spin_orbit_eV_per_atom": -1.111, "band_gap_with_spin_orbit_eV": 2.1, "least_direct_gap_with_spin_orbit_eV": 2.35, "dimensions_of_bonding": 3, "is_polar": false, "nearest_neighbours_Å": {"In–Br": 2.51, "Hg–Hg": 3.46, "Cs–Br": 3.69}, "neighbours": {"Cs": "9 Br at 3.69 to 3.89 Å, 3 In (1 at 4.44 and 2 at 4.57 Å) and 1 Hg at 4.47 Å", "Hg": "1 Hg at 3.46 Å and 1 Cs at 4.47 Å", "In": "4 Br (3 at 2.51 and 1 at 2.56 Å) [InBr₄ tetrahedron, angles 103 to 113°]", "Br1": "1 In at 2.51 Å and 2 Cs at 3.69 and 3.75 Å", "Br2": "1 In at 2.56 Å and 3 Cs (1 at 3.80 and 2 at 3.89 Å)", "Br3": "1 In at 2.51 Å and 2 Cs at 3.74 and 3.75 Å"}, "lowest_mixture_of_other_formulas": [{"formula": "Cs3In2Br9", "space_group": "P6_3/mmc", "share_of_atoms": 0.667, "formation_energy_eV_per_atom": -1.537, "structure_is_from": "Alexandria"}, {"formula": "InBr3", "space_group": "C2/m", "share_of_atoms": 0.191, "formation_energy_eV_per_atom": -1.007, "structure_is_from": "the Materials Project"}, {"formula": "Hg", "share_of_atoms": 0.143}], "energy_above_that_mixture_meV_per_atom": 91}, "notes_on_the_results": {"notes": ["DFT reaches this structure both by itself and after a learned potential has taken the relaxation's first steps. No distortion of lower symmetry was looked for, except any that an order of spins or orbitals brings, so the crystal may be unstable against one.", "The crystal's relaxation moved far from the starting structure.", "No moments survive from a start with parallel spins.", "The band gap is indirect, from the zone-boundary point k = (0.5, 0.5, −0.5) to a point near k = (0.51, 0, 0.22). The least direct gap lies at a point near k = (0.58, 0, 0.19). Here k is in the reciprocal axes of the conventional cell."], "on_the_method": {"known_error": "On compounds with a large volume per atom in our tests, it missed measured formation enthalpies by 0.06 eV per atom and volumes by 1.7% on average. Its competing phases and elements may have used any of our builds. Put on one zero, their energies agreed within 0.13 meV per atom in nine of ten, but about one magnetic run in fifty ended in another state."}}, "run_times": {"relaxation_and_ground_state": ["The learned potential PET-MAD, first guess at the structure, which DFT may not use (14 atoms): 16 s on 4 vCPUs (AMD EPYC).", "Our DFT code, r²SCAN+rVV10 single point (14 atoms, 3×3×3 k-mesh, spin-polarised): 4 s on 16 vCPUs (AMD EPYC).", "Our DFT code, r²SCAN+rVV10 single point, 2 runs (14 atoms): 16 s (15 k-points) and 34 s (16 k-points, spin-polarised) on 4 vCPUs (Intel Xeon).", "Our DFT code, r²SCAN+rVV10 relaxation, 5 runs (14 atoms): from 9 s (90 k-points, 2 steps) to 20 s (3×3×3 k-mesh, 8 steps) on 16 vCPUs, summing to 71 s.", "Our DFT code, r²SCAN+rVV10 single point with band energies, 3 runs (14 atoms, 3×3×3 k-mesh): from 5 s (bands at 36 k-points) to 18 s (bands at 68 k-points) on 16 vCPUs, summing to 29 s.", "Our DFT code, r²SCAN+rVV10+SOC single point with band energies (14 atoms, 15 k-points, bands at 10 k-points): 11 s on 16 vCPUs (Intel Xeon).", "Together these used 35 vCPU-minutes."]}}